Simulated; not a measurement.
{"formula": "Ca4Al2(CO3)(OH)12·5H2O", "space_group": "P1", "property": "band gap under pressure", "method": {"name": "r²SCAN+rVV10, from cells of slightly less and more volume with the shape and atoms relaxed, at 0 K", "program": "dft", "known_error": "In our tests of r²SCAN on nine mostly stiff crystals without moments, the gap's dE/d ln V was on average 1.0 eV from the measured one and its dE/dP 7 meV per GPa, though a soft crystal's error per GPa can be many times that."}, "notes": ["Its molecules, chains or layers are only weakly bound to one another, so the modulus, and any slope per GPa, is rough.", "The remaining notes are on the crystal's structure and ground state.", "The gap in r²SCAN+rVV10 is typically 20 to 30% too narrow, by our tests."], "values": {"gap_slope_with_pressure_meV_per_GPa": 194, "gap_slope_with_log_volume_eV": -8.76, "least_direct_gap_slope_with_log_volume_eV": -8.65, "hydrostatic_bulk_modulus_GPa": 45.2}, "structure": {"cell": {"a": 5.716, "b": 8.35, "c": 9.65, "alpha": 65.93, "beta": 82.24, "gamma": 81.07}, "sites": [["Ca", "1a", 0, 0, 0], ["Ca", "1a", 0.0386, 0.239, 0.611], ["Ca", "1a", 0.5039, 0.5049, 0.4966], ["Ca", "1a", 0.5454, 0.7385, 0.1036], ["Al", "1a", 0.0262, 0.6182, 0.3017], ["Al", "1a", 0.5173, 0.1233, 0.8056], ["H", "1a", -0.0051, 0.5984, 0.8359], ["H", "1a", 0.0025, 0.6216, 0.5596], ["H", "1a", 0.0545, 0.6339, 0.0329], ["H", "1a", 0.0825, 0.2534, 0.121], ["H", "1a", 0.1911, 0.3427, 0.8411], ["H", "1a", 0.2098, 0.878, 0.2984], ["H", "1a", 0.2428, 0.1244, 0.3372], ["H", "1a", 0.2581, 0.6175, 0.7777], ["H", "1a", 0.312, 0.8334, 0.5721], ["H", "1a", 0.3459, 0.3963, 0.2669], ["H", "1a", 0.361, 0.8599, 0.8031], ["H", "1a", 0.4692, 0.4863, 0.9784], ["H", "1a", 0.5092, 0.1275, 0.2949], ["H", "1a", 0.5431, 0.1322, 0.5371], ["H", "1a", 0.4864, 0.1034, 0.0769], ["H", "1a", 0.5804, 0.7617, 0.6176], ["H", "1a", 0.6811, 0.3903, 0.8], ["H", "1a", 0.7212, 0.4089, 0.0355], ["H", "1a", 0.7095, 0.8374, 0.3437], ["H", "1a", 0.8377, 0.9098, 0.7586], ["H", "1a", 0.849, 0.3566, 0.308], ["H", "1a", 0.8803, 0.147, 0.2315], ["C", "1a", 0.9028, 0.945, 0.5038], ["O", "1a", 0.0891, 0.5498, 0.508], ["O", "1a", 0.1004, 0.006, 0.4983], ["O", "1a", 0.1538, 0.5522, 0.8683], ["O", "1a", 0.1774, 0.8315, 0.2277], ["O", "1a", 0.2075, 0.2311, 0.83], ["O", "1a", 0.3368, 0.5085, 0.2762], ["O", "1a", 0.3587, 0.1808, 0.2499], ["O", "1a", 0.3689, 0.9094, 0.8763], ["O", "1a", 0.4209, 0.7248, 0.6188], ["O", "1a", 0.4538, 0.1919, 0.5977], ["O", "1a", 0.5838, 0.053, 0.0117], ["O", "1a", 0.6257, 0.5186, 0.9755], ["O", "1a", 0.6662, 0.3372, 0.7303], ["O", "1a", 0.7158, 0.733, 0.3225], ["O", "1a", 0.7636, 0.0273, 0.3957], ["O", "1a", 0.8265, 0.0106, 0.7854], ["O", "1a", 0.8462, 0.8053, 0.6168], ["O", "1a", 0.8751, 0.4059, 0.378], ["O", "1a", 0.9253, 0.2227, 0.1223], ["O", "1a", 0.9588, 0.687, 0.0968]], "relaxed_in": "r²SCAN+rVV10", "starting_structure": "a measured one from the Crystallography Open Database"}, "ground_state": {"method": "r²SCAN+rVV10", "program": "dft", "energy_above_hull_meV_per_atom": 0, "band_gap_eV": 5.17, "magnetic_order": "none"}, "notes_on_the_results": {"notes": ["With 2% less and more volume (steps of 0.02 in ln V), and the shape and atoms relaxed, the pressure changes by +0.97 and −0.84 GPa, which is a bulk modulus of 45.2 GPa. Each 1% of volume changes a by 0.26%, b by 0.34% and c by 0.53%, and the angles too.", "The r²SCAN+rVV10 gap changes by +176 meV when squeezed and by −175 meV when stretched, so dE/d ln V is −8.76 eV and dE/dP is 193.9 meV per GPa.", "The least direct gap changes by +172 meV when squeezed and by −174 meV when stretched, so its dE/d ln V is −8.65 eV and its dE/dP is 191.6 meV per GPa."]}, "run_times": {"this_property": ["r²SCAN+rVV10 relaxation in a fixed cell, 11 runs (49 atoms, 96 k-points): from 26 s (1 step) to 3.3 min (5 steps) on 16 vCPUs, summing to 19 min.", "r²SCAN+rVV10 single point with band energies, 3 runs (49 atoms, 24 k-points): from 15 s (bands at 48 k-points) to 66 s (bands at 79 k-points) on 16 vCPUs, summing to 1.7 min.", "Together these used 5.6 vCPU-hours."]}}